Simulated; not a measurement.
{"formula": "TiF4", "space_group": "Pnma", "property": "point defect", "of": {"defect": "interstitial F"}, "method": {"name": "r²SCAN+rVV10 supercell at one k-point, searched from several starting structures in PBEsol, corrected for its size, and set against HSE06's band edges", "program": "VASP 6.6.1, with our DFT code for the band edges and the permittivity, and pydefect 0.10.1 for the correction"}, "notes": ["Charges from +1 to −1 were calculated, in a supercell of 180 atoms whose images lie 9.4 Å apart. There, at one mean-value k-point, away from Γ, VASP relaxed 13 defect structures with PBEsol, and then, with r²SCAN+rVV10, the best at each charge that the defect held. A relaxation stops, often at its first step in the second functional, once it is predicted to gain under 4 meV more in the first or 8 meV in the second, and that gain is counted. One that runs out of steps may have up to 50 meV left. The size correction (after Kumagai and Oba) uses a static permittivity of 5 to 22 by axis.", "Each charge's spin was chosen at a k-point that splits degenerate levels, and in PBEsol unless another came close there, so a higher one may be the true one. Only its likeliest places were calculated, so a lower one may have been missed. Only the nearest neighbours are listed, so longer bonds may be left out.", "The remaining notes are on the crystal's structure and ground state.", "A real form can lie above another if it is made at high pressure or temperature. DFT can also misrank two forms, as r²SCAN puts rutile above anatase, and hcp Co above bcc.", "The gap of a halide in r²SCAN+rVV10 is typically 25 to 35% too narrow, by our tests."], "caution": "Some of these results are doubtful; see the notes after them.", "values": {"stable_charges": null, "transition_levels": null, "formation_energy_with_fermi_level_at_valence_band_top_eV": null, "formation_energy_with_fermi_level_in_mid_gap_eV": null}, "structure": {"cell": {"a": 22.131, "b": 3.859, "c": 9.401}, "sites": [["Ti", "4c", 0.0732, 0.25, 0.1434], ["Ti", "4c", 0.0983, 0.25, 0.5522], ["Ti", "4c", 0.2366, 0.25, 0.297], ["F", "4c", 0.0242, 0.25, 0.6169], ["F", "4c", 0.0694, 0.25, 0.3549], ["F", "4c", 0.0895, 0.25, 0.9633], ["F", "4c", 0.1386, 0.25, 0.7114], ["F", "4c", 0.1606, 0.25, 0.1847], ["F", "4c", 0.1769, 0.25, 0.4511], ["F", "4c", 0.2715, 0.25, 0.7992], ["F", "4c", 0.2753, 0.25, 0.1348], ["F", "4c", 0.296, 0.25, 0.4189], ["F", "4c", 0.3997, 0.25, 0.0345], ["F", "4c", 0.4218, 0.25, 0.6605], ["F", "4c", 0.4943, 0.25, 0.365]], "relaxed_in": "r²SCAN+rVV10", "starting_structure": "a calculated one from the Materials Project"}, "ground_state": {"method": "r²SCAN+rVV10", "program": "our DFT code", "energy_above_hull_meV_per_atom": 9, "magnetic_order": "none"}, "notes_on_the_results": {"notes": ["The band edges are HSE06's, by our DFT code, 6.5 eV apart. Aligned by the mean electrostatic potential, HSE06's valence-band top lies 1.03 eV below r²SCAN+rVV10's, and its conduction-band bottom 0.65 eV above r²SCAN+rVV10's, whose gap is 4.78 eV with the supercell's settings. Unless it is said below, a deep level stays put while those edges move, so its depth changes by that edge's shift.", "The defect's levels aren't settled, since at a charge of −1 a run didn't finish or didn't settle.", "The study goes on without counting those runs of the defect, so none of the numbers below is settled. As the Fermi level rises through the gap, the defect's charge goes from +1 to 0, then −1. (+1/0) lies 2.11 eV above the valence-band top and 4.35 eV below the conduction-band bottom. (0/−1) lies 2.33 eV above the valence-band top and 4.12 eV below the conduction-band bottom.", "At a charge of −1, it has 1 Ti at 1.81 Å, and one F atom has moved 1.0 Å away from it. At a charge of 0, with one unpaired electron and 79% of the atoms' spin on one F, it has 2 F at 2.02 to 2.15 Å. At a charge of +1, it has 2 F at 1.56 to 1.86 Å.", "Formation energy, not settled: 1.02 eV with the Fermi level in mid-gap (−0.19 eV at the valence-band top and −2.21 eV at the conduction-band bottom), under the conditions of growth that favour the defect most, with a chemical potential, counted from the element at 0 K, of −1.09 eV for F, in equilibrium with F₂ gas at 1000 K and 1 bar. Under the conditions that favour it least, it costs 2.47 eV more. Where the energy is below zero, the defect would form until it had moved the Fermi level.", "At a charge of 0 the defect can capture an electron from the conduction-band bottom, which frees 4.12 eV. Its luminescence isn't settled, since its levels aren't, so these numbers are only for information. The atoms then rearrange, by 36.1 amu^½ Å in mass-weighted distance, and give 3.67 eV to phonons, so the emission peaks at 0.45 eV. Of that relaxation, 0.26 eV is the correction for the cell's size, mostly for the ions' polarisation beyond it. The motion and its forces are only those within the cell. An atom moves by 1.5 Å or more, so that distance is too long if a like site lies nearer. By the forces that set off that motion, the phonons' mean energy is 20 meV, and so the Huang–Rhys factor is 181. That makes the band 0.64 eV wide at half its height in the cold, and 1.05 eV at 300 K. The two states' parabolas cross 0.01 eV up, which is the classical barrier to capture without light. Any error in HSE06's gap passes into these energies.", "At a charge of −1 at least one starting structure didn't settle, or rearranged the whole cell, and is left out.", "The remaining notes are on the crystal's structure and ground state.", "The crystal lies 9 meV per atom above another structure of this formula, one from our own calculations in space group P-42_1m."], "on_the_method": {"known_error": "This sort of defect wasn't checked systematically, but donors' levels deeper than 0.1 eV were 0.4 eV from measured ones on average, and anion vacancies' 0.6 eV; formation energies were 0.5 eV off for Schottky and Frenkel pairs, nearly all in halides, and a like calculation of neutral oxygen vacancies was 0.8 eV off."}}, "run_times": {"this_property": ["Our DFT code, r²SCAN single point (60 atoms, 12 k-points): 35 s on 4 vCPUs (AMD EPYC).", "Our DFT code, r²SCAN single point (60 atoms, 48 k-points): 28 s on 16 vCPUs (AMD EPYC).", "Our DFT code, r²SCAN single point with band energies, 3 runs (60 atoms, 12 k-points): from 11 s (bands at 6 k-points) to 40 s (bands at 49 k-points) on 16 vCPUs (AMD EPYC), summing to 65 s.", "Our DFT code, HSE06 single point with band energies (60 atoms, 10 k-points, bands at 1 k-point): 3.5 min on 32 vCPUs (AMD EPYC).", "Our DFT code, r²SCAN single point with band energies (60 atoms, 24 k-points, bands at 4 k-points): 15 s on 16 vCPUs (AMD EPYC).", "Our DFT code, r²SCAN DFPT Γ-point phonons, permittivity and Born charges with their ground state (60 atoms, 12 k-points, further k-points of its own for the field's response): 4.1 min on 16 vCPUs (AMD EPYC).", "pydefect, finite-size charge corrections, 13 runs: 3 to 6 s each on 4 vCPUs, summing to 57 s.", "Its runs, timed or not, include those on the perfect crystal, and any on an element, but not those behind its hull of competing phases."]}}